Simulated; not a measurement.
{"formula": "Sr6NiAg", "space_group": "P-31c", "property": "orbital make-up of the electronic states", "method": {"name": "r²SCAN, with Löwdin's projections of the states", "program": "our DFT code", "known_error": "In our tests on 61 crystals, our DFT code and VASP agreed within 0.05 eV on a centre and 1 point on a share nine times in ten, but another choice of orbitals often changes a share by 10 to 60% of itself, and typically moves a centre by 0.1 eV, or by 0.3 for an early metal's d and 0.7 for a metal's p."}, "notes": ["Our DFT code projects the states on free atoms' orbitals, made orthogonal by Löwdin's method, and our own script averages over energy, so counts and shares are approximate.", "The remaining notes are on the crystal's structure and ground state.", "r²SCAN can give a metal moments that are too large, or that the real one lacks, and can choose the wrong order."], "caution": "Some of these results are doubtful; see the notes after them.", "structure": {"cell": {"a": 7.52, "c": 14.511}, "sites": [["Sr", "12i", 0.0018, 0.3217, 0.6196], ["Ni", "2b", 0, 0, 0], ["Ag", "2c", "1/3", "2/3", 0.25]], "relaxed_in": "r²SCAN", "starting_structure": "a calculated one from the Alexandria database"}, "values": {"filled_shells": null, "shares_at_the_fermi_level_percent": null}, "ground_state": {"method": "r²SCAN", "program": "our DFT code", "energy_above_hull_meV_per_atom": 46, "magnetic_order": "ferrimagnetic", "kind_of_order_is_decided_in_this_method": false}, "notes_on_the_results": {"notes": ["A run for this analysis departs from the ground state's: a moment differs by 0.20 μB. So one of the two isn't converged, or they are in different states. For that reason its figures, which follow, don't count as the crystal's values. Filled states per atom, of the shells that this analysis covers, with their centre, and in brackets their mean energies around the 10% and the 90% mark: Ni 3d, 9.2 electrons at −1.41 eV (−1.49 to −1.26); Ag 4d, 9.9 electrons at −5.20 eV (−5.27 to −5.14). Energies are from the Fermi level, and states are counted down to −12 eV. A shell may have gaps between its marks, and a little weight in a distant band can pull either one far out.", "A run for this analysis departs from the ground state's: a moment differs by 0.20 μB. So one of the two isn't converged, or they are in different states. For that reason its figures, which follow, don't count as the crystal's values. States at the Fermi level, per eV and per atom of each element: Sr 4d 0.536, Ni 3d 0.110 and Ag 4d 0.014. So the states there are 66% Sr 4d, 2% Ni 3d and 32% in other orbitals. The d shell of Sr is wide enough to take in part of its neighbours' states, so its share can be too high. All the states, of both spins, per eV and atom: 0.611 at the Fermi level. Below it they average 0.684 over 0.3 eV and 1.370 over 1.5 eV, and above it 0.772 and 1.197. Within 1.5 eV of the Fermi level, and averaged over about 0.1 eV, that density is highest (5.67) at −1.40 eV, and stays above half of that from −1.53 to −1.32 eV, which reaches beyond those 1.5 eV. It is lowest (0.38) at −0.70 eV.", "The remaining notes are on the crystal's structure and ground state.", "The magnetic order is undecided, since a rougher run with opposed spins, which are slight within the atomic spheres, ended near or below parallel spins and wasn't followed up."]}, "run_times": {"this_property": ["Our DFT code, r²SCAN single point with density of states, 8 runs (16 atoms, 500-point k-mesh for the density of states, spin-polarised): from 2.1 min (108 k-points) to 9.5 min (256 k-points) on 16 vCPUs, summing to 48 min.", "Of these, the runs added for the analysis of the shells (methods run: r²SCAN) used 5.4 vCPU-hours.", "Of these, the runs added for the analysis of the Fermi level (methods run: r²SCAN) used 7.4 vCPU-hours.", "A calculation may also rest on runs that weren't added for it."]}}